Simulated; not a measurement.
{"formula": "CsWO2F3", "space_group": "Imma", "property": "elastic stiffness", "method": {"name": "r²SCAN, from the stresses under strains of about 1% with the atoms relaxed, at 0 K", "program": "dft", "known_error": "In our tests of r²SCAN on semiconductors and insulators without moments, the bulk modulus was typically 6% from the measured one (167 crystals), and the shear modulus 4%, mostly too high (57)."}, "notes": ["The constants are the independent ones, in Voigt's notation, with x along a and y in the plane of a and b.", "The first three moduli are a polycrystal's, as Hill's means of Reuss's and Voigt's bounds, and they give the sound speeds and the Debye temperature. The hydrostatic bulk modulus is a single crystal's, in the limit of zero pressure. The minimum conductivity is Cahill's estimate of what vibrations alone would carry in the same solid fully disordered, at high temperature, and isn't the crystal's.", "An elastically stable crystal can still have unstable vibrations.", "The values leave out spin–orbit coupling.", "The remaining notes are on the crystal's structure and ground state.", "In a wide-gap oxide of Ti, V, Nb, Ta, Mo or W, the gap in r²SCAN is typically 0 to 15% below the measured edge of absorption, by our tests.", "With spin–orbit coupling a gap in r²SCAN is usually too narrow, so it needn't be nearer the real one than the gap without."], "caution": "Some of these results are doubtful; see the notes after them.", "structure": {"cell": {"a": 5.642, "b": 6.387, "c": 14.409}, "sites": [["Cs", "4e", 0, 0.25, 0.6235], ["W", "4e", 0, 0.25, 0.1365], ["O", "8i", 0.2364, 0.25, 0.0615], ["F", "4c", 0.25, 0.25, 0.25], ["F", "8h", 0, 0.0389, 0.8314]], "relaxed_in": "r²SCAN", "starting_structure": "a calculated one from the Open Quantum Materials Database"}, "values": {"bulk_modulus_GPa": 23.0, "shear_modulus_GPa": 8.3, "young_modulus_GPa": 22.3, "poisson_ratio": 0.34, "elastically_stable": true, "elastic_constants_GPa": {"C11": 58.1, "C12": 14.2, "C13": 17.7, "C22": 40.0, "C23": 9.4, "C33": 34.4, "C44": 1.8, "C55": 15.4, "C66": 7.5}, "density_g_per_cm3": 5.19, "hydrostatic_bulk_modulus_GPa": 22.1, "bulk_modulus_bounds_GPa": [22.1, 23.9], "shear_modulus_bounds_GPa": [5.6, 11.0], "universal_anisotropy_index": 4.9, "bulk_over_shear_modulus": 2.77, "young_moduli_along_x_y_z_GPa": [46.7, 35.6, 28.3], "linear_compressibilities_along_x_y_z_per_TPa": [6.51, 17.8, 20.9], "longitudinal_sound_speed_km_per_s": 2.56, "transverse_sound_speed_km_per_s": 1.27, "mean_sound_speed_km_per_s": 1.42, "debye_temperature_K": 160, "minimum_lattice_thermal_conductivity_W_per_m_K": 0.4}, "ground_state": {"method": "r²SCAN", "program": "dft", "energy_above_hull_meV_per_atom": 4, "magnetic_order": "none"}, "notes_on_the_results": {"notes": ["The crystal is so anisotropic that its polycrystal's shear modulus, and what follows from that, is only a rough guide."]}, "run_times": {"this_property": ["r²SCAN relaxation in a fixed cell for the elastic constants, 7 runs (14 atoms, 75 k-points): from 7 s (7 steps) to 14 s (6 steps) on 16 vCPUs, summing to 82 s."]}}